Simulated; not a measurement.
{"formula": "Fe3Pd4Au", "space_group": "Pmma", "property": "Mössbauer parameters", "of": {"nucleus": "197Au"}, "method": {"name": "r²SCAN", "program": "dft", "known_error": "Those of linear gold(I) were 11 to 38% too small, and those of square-planar gold(III) up to 1.9 mm/s off, most of all where the measured one is near zero. These runs use the DFT code's usual PAW data, as the ground state did."}, "notes": ["The hyperfine field rests on the calculated magnetic order, leaves out its orbital and dipolar parts, which can be as large, and isn't given as a value. It has hardly been tested at this nucleus, and may be several times off.", "Spin–orbit coupling is left out, which can move the gradients at and beside Au. In our tests it moved some heavy elements' by next to nothing, and Bi's in Bi₂Se₃ by over half.", "The gradients are those of the magnetic state, whose order, uneven filling of the orbitals or slight distortion can give a site a gradient or an asymmetry that the structure's symmetry forbids.", "The remaining notes are on the crystal's structure and ground state.", "r²SCAN puts the magnetic metals Cr, Fe and Co too low in energy beside many of their compounds, so one that has been made can seem unstable, most of all where that element is among its competing phases.", "r²SCAN can give a metal moments that are too large, or that the real one lacks, and can choose the wrong order."], "structure": {"cell": {"a": 8.913, "b": 5.554, "c": 4.657}, "sites": [["Fe", "2a", 0, 0, 0], ["Fe", "2e", 0.25, 0, 0.3429], ["Fe", "2f", 0.25, 0.5, 0.3497], ["Pd", "4h", 0, 0.2424, 0.5], ["Pd", "4k", 0.25, 0.2444, 0.8499], ["Au", "2b", 0, 0.5, 0]], "relaxed_in": "r²SCAN", "starting_structure": "a calculated one from the Alexandria database"}, "values": {"sites": {"Au": {"isomer_shift_mm_per_s": null, "quadrupole_splitting_mm_per_s": -0.58, "Vzz_1e21_V_per_m2": -5.47, "asymmetry": 0.0, "Vzz_axis": "at 37° to its shortest bond (to Pd)", "contact_hyperfine_field_T": null}}}, "ground_state": {"method": "r²SCAN", "program": "dft", "energy_above_hull_meV_per_atom": 48, "magnetic_order": "ferromagnetic"}, "notes_on_the_results": {"notes": ["The parameters are for atoms at rest. Velocities are for the γ ray of 77.3 keV. The splitting has the sign of eQVzz, for the ground level's tabulated quadrupole moment Q of +547 mb (Stone, IAEA, INDC(NDS)-0833, 2021).", "At Au the isomer shift comes out as +2.40 mm/s.", "At Au the calculation gives a contact hyperfine field of −42.0 T, counted as positive along the crystal's net spin moment.", "By Löwdin's projections in the DFT code, Au's d orbitals hold 9.69 electrons, and dxy + dx²−y² − (dxz + dyz)/2 − dz² is 0.00, with z along the axis of Vzz. These counts move charge from anions to cations, so they compare only between sites with like neighbours, and to about 0.03 electron. A positive imbalance makes Vzz more positive, but uneven p orbitals, which aren't counted, often outweigh it.", "The isomer shift is against a source in Pt, from the density at the nucleus by a straight line that is fitted to the measured shifts of 12 sites. It misses those by nearly a fifth of their range, so the shift isn't given as a value."]}, "run_times": {"this_property": ["r²SCAN single point with electric field gradients (16 atoms, 800 k-points, spin-polarised): 4.4 min on 16 vCPUs (Intel Xeon).", "r²SCAN single point with electric field gradients on a coarser k-mesh as a check (16 atoms, 392 k-points, spin-polarised): 2.1 min on 16 vCPUs (Intel Xeon).", "r²SCAN single point (16 atoms, 392 k-points, spin-polarised): 2.9 min on 16 vCPUs (Intel Xeon).", "Together these used 2.5 vCPU-hours."]}}